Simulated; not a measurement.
{"formula": "Mo2SeS3", "space_group": "P3m1", "property": "band gap's change with temperature", "method": {"name": "the non-adiabatic theory of Allen, Heine and Cardona, with r²SCAN's electrons and harmonic phonons from displaced atoms in a supercell", "program": "VASP 6.6.1, with our DFT code for the Born charges, the electronic permittivity and the expansion's effect on the gap; UPET 0.3.1 for the learned potentials; phonopy 4.13.0 to test the phonons; and our own scripts for the force constants, the longest polar waves, Fröhlich's estimate and the expansion", "known_error": "In our tests on tetrahedral group IV, III–V and II–VI semiconductors, 12 slopes near 300 K were typically 12% off measurement, mostly too gentle, and 15 zero-point shifts 40% off (most against the values in Miglio et al., arXiv:2011.12765), mostly too large in size, but other crystals may err far more: in LiH the method missed nearly all of the gap's measured fall from 0 to 300 K."}, "notes": ["Each shift, and each change of the cell, is from the static crystal, whose atoms are at rest. A band edge's shift is positive upward in energy. The edges' wave vectors are the ground state's, and a real or warm crystal may order its valleys otherwise. Excitons, spin–orbit coupling and the phonons' anharmonicity are left out.", "The thermal expansion is by the quasi-harmonic approximation to first order, in the learned potential PET-OMAD, on a structure that the potential relaxed and DFT didn't. Its strains are put on the cell that is given, and DFT gives their effect on the gap.", "That expansion may be far off, as the learned potential that gives it has no dispersion, which layers, chains and molecules need.", "The phonons were calculated in one supercell, of 54 atoms and with one wave vector for its electrons, and interpolated to a mesh of 30×30×8, with a correction for longer polar waves.", "The vibrations are calculated without rVV10, in the cell that was relaxed with it.", "In our tests on layered HfS₂ and MoSe₂, the gap's fall from 0 to 300 K at a fixed lattice was a fifth and a half of the measured one (PMC9502516 and PMC8978178), and the expansion made both misses larger.", "Fröhlich's binding, αħω, is what the field of the polar phonons alone would give a carrier at its band edge, and is only for comparison. Its mass is the square of the mean of √m over directions and over the edge's bands, a polar phonon's energy from the edge."], "caution": "Some of these results are doubtful; see the notes after them.", "values": {"slope_at_300_K_meV_per_K": null, "zero_point_shift_meV": null, "shift_at_300_K_meV": null, "change_from_0_to_300_K_meV": null, "band_gap_at_300_K_in_r²SCAN+rVV10_eV": null, "by_vibrations_at_a_fixed_lattice": {"slope_at_300_K_meV_per_K": -0.16, "zero_point_shift_meV": -34, "shift_at_300_K_meV": -65}, "valence_edge_at_a_fixed_lattice": {"at": "Γ", "slope_at_300_K_meV_per_K": 0.0, "zero_point_shift_meV": 3, "shift_at_300_K_meV": 3}, "conduction_edge_at_a_fixed_lattice": {"at": "K", "slope_at_300_K_meV_per_K": -0.16, "zero_point_shift_meV": -31, "shift_at_300_K_meV": -62}, "frohlich_coupling": {"hole": 0.019, "electron": 0.02}, "frohlich_binding_meV": {"hole": 1, "electron": 1}, "frohlich_mass_m_e": {"hole": 0.83, "electron": 0.91}, "mean_electronic_permittivity": 12.1, "mean_static_permittivity": 12.3, "mean_polar_phonon_meV": 38, "mean_phonon_meV": 34, "rms_displacement_along_one_axis_pm": {"S": {"0 K": 4.5, "300 K": 7.4}, "Se": {"0 K": 3.6, "300 K": 7.3}, "Mo": {"0 K": 3.1, "300 K": 6.4}}}, "structure": {"cell": {"a": 3.205, "c": 12.595}, "sites": [["Mo", "1a", 0, 0, 0], ["Mo", "1b", "1/3", "2/3", 0.4899], ["Se", "1a", 0, 0, 0.6252], ["S", "1a", 0, 0, 0.3682], ["S", "1b", "1/3", "2/3", 0.1228], ["S", "1b", "1/3", "2/3", 0.8773]], "relaxed_in": "r²SCAN+rVV10", "starting_structure": "a calculated one from the Materials Project"}, "ground_state": {"method": "r²SCAN+rVV10", "program": "our DFT code", "energy_above_hull_meV_per_atom": 7, "band_gap_eV": 0.8, "magnetic_order": "none"}, "notes_on_the_results": {"notes": ["The expansion changes the volume by +0.42% at 0 K and +0.97% at 300 K, by which temperature it has changed a by +0.22% and c by +0.52%.", "That would move the gap by −17 meV at 0 K and −23 meV at 300 K, with a slope of −0.050 meV/K.", "With that expansion the gap's shifts at 0 and 300 K would be −51 and −87 meV, with a slope of −0.213 meV/K. Those totals are too unsure to be among the values, and the shifts at a fixed lattice aren't those of a real crystal.", "Halving that mesh moves the shifts at 0 and 300 K by 0 and 1 meV, and the slope by 0.01 meV/K.", "In VASP's runs for the vibrations, the gap between the wave vectors of the ground state's edges is 0.82 eV before any shift.", "The modes that slide and bend the layers are therefore rough, and so is the slope, which they feed.", "The remaining notes are on the crystal's structure and ground state.", "An estimate puts this formula's other structure higher. It rests on a stored DFT result in our DFT code's r²SCAN, shifted by a fit to the scale of our DFT code's r²SCAN+rVV10. Only the shift depends on a structure that a learned potential relaxed.", "At its size, the gap in r²SCAN+rVV10 is typically 20 to 40% too narrow, by our tests, and can be under half the real one."]}, "run_times": {"this_property": ["Our DFT code, r²SCAN single point (6 atoms, 225 k-points): 6 s on 4 vCPUs (AMD EPYC).", "Our DFT code, r²SCAN DFPT permittivity and Born charges with their ground state (6 atoms, 225 k-points, further k-points of its own for the field's response): 22 s on 4 vCPUs (AMD EPYC 9R45).", "The learned potential PET-OMAD, relaxation, and quasi-harmonic phonons in supercells (6-atom unit cell): 64 s on 4 vCPUs (AMD EPYC).", "Our DFT code, r²SCAN+rVV10 single point, 4 runs (6 atoms, 432 k-points): 9 to 10 s each on 4 vCPUs (AMD EPYC), summing to 39 s.", "Our DFT code, r²SCAN+rVV10 single point with band energies, 7 runs (6 atoms, 225 k-points): from 7 s (bands at 11 k-points) to 11 s (bands at 52 k-points) on 4 vCPUs (AMD EPYC), summing to 64 s."]}}